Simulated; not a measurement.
{"formula": "Pd2Au3Zn", "space_group": "P-1", "property": "Mössbauer parameters", "of": {"nucleus": "197Au"}, "method": {"name": "r²SCAN", "program": "dft", "known_error": "Those of linear gold(I) were 11 to 38% too small, and those of square-planar gold(III) up to 1.9 mm/s off, most of all where the measured one is near zero."}, "notes": ["Spin–orbit coupling is left out, which can move the gradients at and beside Au. In our tests it moved some heavy elements' by next to nothing, and Bi's in Bi₂Se₃ by over half.", "Where the asymmetry is near 1, the signs and Vzz's axis say little."], "structure": {"cell": {"a": 4.936, "b": 6.472, "c": 6.914, "alpha": 113.16, "beta": 91.48, "gamma": 106.63}, "sites": [["Pd", "2i", 0.0782, 0.3835, 0.3065], ["Pd", "2i", 0.2928, 0.6228, 0.0373], ["Au", "2i", 0.1255, 0.1304, 0.8804], ["Au", "2i", 0.1996, 0.8685, 0.4531], ["Au", "2i", 0.4764, 0.1429, 0.2216], ["Zn", "2i", 0.3713, 0.3818, 0.6445]], "relaxed_in": "r²SCAN", "starting_structure": "a calculated one from the Alexandria database"}, "values": {"sites": {"Au1": {"isomer_shift_mm_per_s": null, "quadrupole_splitting_mm_per_s": -0.54, "Vzz_1e21_V_per_m2": -4.5, "asymmetry": 0.91, "Vzz_axis": "at 45° to its shortest bond (to Pd)"}, "Au2": {"isomer_shift_mm_per_s": null, "quadrupole_splitting_mm_per_s": -0.9, "Vzz_1e21_V_per_m2": -8.17, "asymmetry": 0.45, "Vzz_axis": "at 89° to its shortest bond (to Zn)"}, "Au3": {"isomer_shift_mm_per_s": null, "quadrupole_splitting_mm_per_s": 0.96, "Vzz_1e21_V_per_m2": 8.13, "asymmetry": 0.83, "Vzz_axis": "at 48° to its shortest bond (to Zn)"}}}, "ground_state": {"method": "r²SCAN", "program": "dft", "energy_above_hull_meV_per_atom": 55, "magnetic_order": "none"}, "notes_on_the_results": {"notes": ["The parameters are for atoms at rest. Velocities are for the γ ray of 77.3 keV. The splitting has the sign of eQVzz, for the ground level's tabulated quadrupole moment Q of +547 mb (Stone, IAEA, INDC(NDS)-0833, 2021). A site's number counts its element's sites in the structure's order.", "At Au1 the isomer shift comes out as +0.42 mm/s.", "At Au2 the isomer shift comes out as +0.57 mm/s.", "At Au3 the isomer shift comes out as +0.33 mm/s.", "By Löwdin's projections in the DFT code, Au1's d orbitals hold 9.75 electrons, and dxy + dx²−y² − (dxz + dyz)/2 − dz² is 0.00, with z along the axis of Vzz; Au2's d orbitals hold 9.77 electrons, and dxy + dx²−y² − (dxz + dyz)/2 − dz² is +0.01, with z along the axis of Vzz; Au3's d orbitals hold 9.76 electrons, and dxy + dx²−y² − (dxz + dyz)/2 − dz² is −0.01, with z along the axis of Vzz. These counts move charge from anions to cations, so they compare only between sites with like neighbours, and to about 0.03 electron. A positive imbalance makes Vzz more positive, but uneven p orbitals, which aren't counted, often outweigh it.", "The isomer shift is against a source in Pt, from the density at the nucleus by a straight line that is fitted to the measured shifts of 12 sites. It misses those by nearly a fifth of their range, so the shift isn't given as a value."]}, "run_times": {"this_property": ["r²SCAN single point with electric field gradients (12 atoms, 1,053 k-points): 62 s on 16 vCPUs (Intel Xeon).", "r²SCAN single point with electric field gradients on a coarser k-mesh as a check (12 atoms, 490 k-points): 44 s on 16 vCPUs (Intel Xeon).", "r²SCAN single point (12 atoms, 490 k-points): 31 s on 16 vCPUs (AMD EPYC).", "Together these used 37 vCPU-minutes."]}}